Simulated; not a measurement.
{"formula": "BaMnSe3", "space_group": "P6_3/mmc", "property": "altermagnetism and spin splitting", "method": {"name": "r²SCAN+rVV10", "program": "dft", "known_error": "Its classing of a given order agreed with a second analysis for all 137 antiferromagnets in our tests, so it is as sure as the calculated order and structure."}, "notes": ["These values belong to the calculated collinear order, which may well not be the real one, and another order would have others.", "The remaining notes are on the crystal's structure and ground state.", "r²SCAN+rVV10 can give a metal moments that are too large, or that the real one lacks, and can choose the wrong order."], "caution": "The crystal's structure or ground state is in some doubt; see the notes after the results.", "values": {"is_altermagnet": false, "largest_spin_moment_within_a_sphere_μB": 3.17, "best_other_order_less_best_altermagnet_meV_per_magnetic_atom": -18}, "structure": {"cell": {"a": 6.93, "c": 6.011}, "sites": [["Ba", "2c", "1/3", "2/3", 0.25], ["Mn", "2a", 0, 0, 0], ["Se", "6h", 0.8353, 0.6706, 0.25]], "relaxed_in": "r²SCAN+rVV10", "starting_structure": "a calculated one from the Alexandria database"}, "ground_state": {"method": "r²SCAN+rVV10", "program": "dft", "energy_above_hull_meV_per_atom": 29, "magnetic_order": "antiferromagnetic"}, "notes_on_the_results": {"notes": ["In the calculated order, spins are opposed in all of the Mn–Mn pairs at 3.01 Å. The real crystal's pattern can be another.", "It isn't an altermagnet, since a translation takes one spin's atoms to the other's, which makes the two spins' bands the same at every k-point. Of the orders that were searched, the best altermagnet lies 18 meV per Mn higher. That compares the best order of each sort on the structure and k-points of the search's rougher runs, and so leaves out what each gains by relaxing. The two oppose about the same shares of the near pairs of spins, so a list of orders by those shares may show them as one.", "The remaining notes are on the crystal's structure and ground state.", "A non-collinear magnetic order, of which none was calculated, is likely to be lower.", "In its magnetic order, a distortion strains the crystal by up to 0.2%, which is averaged out in the structure that is given.", "The ground state's bands, in r²SCAN+rVV10, touch or overlap only slightly, and that functional can close a real gap."]}}